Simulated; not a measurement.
{"formula": "BaCa2Y6O12", "space_group": "P-6", "property": "relaxed structure and formation energy", "method": {"name": "r²SCAN", "program": "dft", "known_error": "On oxides and halides in our tests, it missed measured formation enthalpies by 0.07 eV per atom and volumes by 1% on average. Its competing phases and elements may have used any of our builds. Put on one zero, their energies agreed within 0.13 meV per atom in nine of ten, but about one magnetic run in fifty ended in another state."}, "notes": ["A learned potential took the relaxation's first steps, and DFT finished it. No distortion of lower symmetry was looked for, except any that an order of spins or orbitals brings, so the crystal may be unstable against one.", "The hull is built from a list of measured and predicted phases of these elements, in the same method. Most of those were relaxed by a learned potential and then loosely by DFT, which in a few left the potential's cell as it was.", "In our tests the cohesive energies of 22 transition metals missed by 0.4 eV per atom on average, and a compound carries its elements' errors in proportion.", "A label such as Ca1 counts that element's sites, in the structure's order.", "The formation energy is relative to bcc Ba, fcc Ca, hcp Y (ferromagnetic in r²SCAN, unlike the real metal; the moments lower that metal by about 40 meV per Y atom) and O₂ molecules.", "Our list of phases has no other structure of this formula, so none was compared.", "The relaxed crystal is itself among the listed phases, one from the Materials Project.", "The gap in r²SCAN is typically 20 to 30% too narrow, by our tests."], "structure": {"cell": {"a": 10.207, "c": 3.379}, "sites": [["Ba", "1a", 0, 0, 0], ["Ca", "1c", "1/3", "2/3", 0], ["Ca", "1f", "2/3", "1/3", 0.5], ["Y", "3j", 0.0008, 0.3481, 0], ["Y", "3k", 0.3471, 0.3467, 0.5], ["O", "3j", 0.1125, 0.8051, 0], ["O", "3j", 0.5288, 0.3922, 0], ["O", "3k", 0.1315, 0.5261, 0.5], ["O", "3k", 0.2777, 0.0985, 0.5]], "relaxed_in": "r²SCAN", "before_relaxation": {"source": "a calculated one from the Materials Project", "space_group": "P-6", "cell": {"a": 10.323, "c": 3.41}, "sites": [["Ba", "1a", 0, 0, 0], ["Ca", "1c", "1/3", "2/3", 0], ["Ca", "1f", "2/3", "1/3", 0.5], ["Y", "3j", 0.0012, 0.3495, 0], ["Y", "3k", 0.3468, 0.3458, 0.5], ["O", "3j", 0.1105, 0.8069, 0], ["O", "3j", 0.5285, 0.3922, 0], ["O", "3k", 0.1325, 0.5276, 0.5], ["O", "3k", 0.2812, 0.0991, 0.5]]}}, "values": {"formation_energy_eV_per_atom": -3.612, "energy_above_hull_meV_per_atom": 39, "cohesive_energy_eV_per_atom": 6.71, "band_gap_eV": 3.61, "gap_is_direct": true, "least_direct_gap_eV": 3.61, "density_g_per_cm3": 5.14, "volume_Å3_per_atom": 14.52, "magnetic_order": "none", "dimensions_of_bonding": 3, "is_polar": false, "nearest_neighbours_Å": {"Y–O": 2.19, "Ca–O": 2.46, "Ba–O": 2.75}, "neighbours": {"Ba": "9 O (3 at 2.75 and 6 at 3.01 Å)", "Ca1": "9 O (6 at 2.49 and 3 at 3.20 Å)", "Ca2": "6 O at 2.46 Å [CaO₆ trigonal prism]", "Y1 and Y2": "6 O at 2.19 to 2.38 Å [YO₆ octahedron, angles 81 to 105°]", "O1": "3 Y (2 at 2.19 and 1 at 2.22 Å), 1 Ba at 2.75 Å and 1 Ca at 3.20 Å", "O2": "3 Y (1 at 2.30 and 2 at 2.38 Å) and 2 Ca at 2.46 Å", "O3": "3 Y (1 at 2.29 and 2 at 2.35 Å) and 2 Ca at 2.49 Å", "O4": "3 Y at 2.26 Å and 2 Ba at 3.01 Å"}, "shortest_distances_of_other_pairs_Å": {"Ca–Y": 3.33, "Ba–Ba": 3.38, "Ca–Ca": 3.38, "Y–Y": 3.38, "Ba–Y": 3.55}, "lowest_mixture_of_other_formulas": [{"formula": "Y2O3", "space_group": "Ia-3", "share_of_atoms": 0.476, "formation_energy_eV_per_atom": -3.871, "structure_is_from": "the Materials Project"}, {"formula": "BaY2O4", "space_group": "Pnma", "share_of_atoms": 0.333, "formation_energy_eV_per_atom": -3.585, "structure_is_from": "the Materials Project"}, {"formula": "CaO", "space_group": "Fm-3m", "share_of_atoms": 0.191, "formation_energy_eV_per_atom": -3.219, "structure_is_from": "the Materials Project"}], "energy_above_that_mixture_meV_per_atom": 39}, "notes_on_the_results": {"notes": ["Through its 9 O, Ba shares faces with 2 Ba and 3 Y, edges with 6 Y, and corners with 3 Ca and 6 Y. Through its 9 O, Ca1 shares faces with 2 Ca and 3 Y, edges with 6 Y, and corners with 3 Ba and 6 Y. Through its 6 O, Ca2 shares faces with 2 Ca, edges with 3 Y, and corners with 12 Y. Through its 6 O, Y1 shares faces with 1 Ba and 1 Ca, edges with 4 Y, and corners with 2 Ba, 4 Ca and 4 Y (Y–O–Y 121 to 126°). Through its 6 O, Y2 shares edges with 2 Ba, 3 Ca and 4 Y, and corners with 2 Ca and 4 Y (Y–O–Y 121 to 126°).", "No moments survive from a start with parallel spins.", "The band gap is direct, at Γ."]}, "run_times": {"relaxation_and_ground_state": ["The learned potential PET-MAD, first guess at the structure, which DFT may not use (21 atoms): 13 s on 4 vCPUs (AMD EPYC).", "r²SCAN single point, 2 runs (21 atoms): 38 s (176 k-points) and 41 s (63 k-points, spin-polarised) on 4 vCPUs (AMD EPYC).", "r²SCAN relaxation (21 atoms, 63 k-points, 5 steps): 15 s on 16 vCPUs (AMD EPYC).", "r²SCAN single point with band energies (21 atoms, 63 k-points, bands at 40 k-points): 17 s on 16 vCPUs (AMD EPYC).", "r²SCAN single point with band energies (21 atoms, 63 k-points, bands at 10 k-points): 27 s on 4 vCPUs (AMD EPYC).", "Together these used 16 vCPU-minutes."]}}